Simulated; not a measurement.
{"series": "Knocking Si, kicked with any ligands of its own, off a rearranged form of amorphous SiO₂ with free OH, along the normal, after a modification (1 in the cell, or 0.7 per nm²)", "what_changes": "the modifier, and with it the site", "about": "These values are gathered from the members' own records, and the series may have further members that aren't given here. A pair of members is compared in the methods that have both. The methods disagree on it if two put it in opposite orders, each by more than any stated margin, and it's otherwise too close to tell if one is within that margin. Signs are counted likewise. A percentage is null where the mean size is within the margin. Agreement between methods doesn't show that they're right.", "quantities": [{"quantity": "the least kick that takes it off, in eV", "methods_and_checks": ["Molecular dynamics in r²SCAN in VASP, on few k-points, with each threshold found to within 3%. Where surfaces are compared, each has one site, chosen for its few bonds to the host, and beside a foreign atom if any is. It needn't be the easiest site. A group's atoms all get the same velocity, and the threshold for a recoil of just one of them could be quite different. A sample was searched again in other functionals. Three thresholds in r²SCAN were checked against electron-beam damage. A threshold's largest part is the energy to free an atom, which was checked by 24 elements' cohesive energies, without zero-point or spin–orbit terms. In r²SCAN those are a mean of 0.36 eV (6%) off, and the differences between elements 0.51 eV (25%), of which 94% have the right sign. The three thresholds meet the marks that were set beforehand, and those differences miss theirs, of 20%. Neither check has a surface of this sort, so it's unchecked."], "members": [{"member": "added HCl: SiCl from atom 69, with 3 bonds to O", "note": "SiO leaves. A weaker kick tears the group apart, so this doesn't show how strongly its leading atom is held. Its own record lists doubts.", "r²SCAN": 36.8}, {"member": "added HF: SiF(OH) from atom 71, with 2 bonds to O", "note": "SiFO(OH) leaves.", "r²SCAN": 18.1}]}, {"quantity": "the frozen removal energy, in eV", "methods_and_checks": ["In VASP, on few k-points. The energy to take the kicked atoms far away with every atom frozen, theirs and the slab's, as single points on the r²SCAN structure. The slab and the free atoms are each neutral, and each the lowest that a few starting spins led to. The other methods start from r²SCAN's electronic states, and only rVV10 has long-range dispersion. Nothing relaxes, so it's more than a desorption energy. It can't be measured."], "members": [{"member": "added HCl: SiCl from atom 69, with 3 bonds to O", "note": "Its own record lists doubts.", "r²SCAN": 15.34, "r²SCAN+rVV10": 15.53, "PBEsol": 15.67, "RPBE": 14.03, "HSE06": 15.18}, {"member": "added HF: SiF(OH) from atom 71, with 2 bonds to O", "r²SCAN": 11.03, "r²SCAN+rVV10": 11.21, "PBEsol": 11.06, "RPBE": 9.84, "HSE06": 10.8}], "agreement": {"margin": 0.1, "all methods": {"on_each_member's_sign": {"agree": 2, "disagree": 0}, "on_each_pair's_order": {"agree": 1, "disagree": 0}}, "r²SCAN+rVV10 against r²SCAN": {"on_each_member's_sign": {"agree": 2, "disagree": 0}, "on_each_pair's_order": {"agree": 1, "disagree": 0}, "mean_difference": 0.185, "mean_absolute_difference_as_percent_of_the_mean_size": 1.4, "mean_absolute_difference_in_changes_between_members_as_percent_of_their_mean_size": 0.2}, "PBEsol against r²SCAN": {"on_each_member's_sign": {"agree": 2, "disagree": 0}, "on_each_pair's_order": {"agree": 1, "disagree": 0}, "mean_difference": 0.18, "mean_absolute_difference_as_percent_of_the_mean_size": 1.4, "mean_absolute_difference_in_changes_between_members_as_percent_of_their_mean_size": 7.0}, "RPBE against r²SCAN": {"on_each_member's_sign": {"agree": 2, "disagree": 0}, "on_each_pair's_order": {"agree": 1, "disagree": 0}, "mean_difference": -1.25, "mean_absolute_difference_as_percent_of_the_mean_size": 9.5, "mean_absolute_difference_in_changes_between_members_as_percent_of_their_mean_size": 2.8}, "HSE06 against r²SCAN": {"on_each_member's_sign": {"agree": 2, "disagree": 0}, "on_each_pair's_order": {"agree": 1, "disagree": 0}, "mean_difference": -0.195, "mean_absolute_difference_as_percent_of_the_mean_size": 1.5, "mean_absolute_difference_in_changes_between_members_as_percent_of_their_mean_size": 1.6}}}]}